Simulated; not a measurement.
{"material": "amorphous SiO₂/largely crystalline HfO₂ with an oxide layer of 75% Lu and 25% Ga", "family": "dipole layers between amorphous silica and largely crystalline hafnia", "design": {"dopant": "Ga", "codopant": "Lu", "share": 75}, "added_cations_1e14_per_cm2": {"Ga": 1.81, "Lu": 5.44}, "method": "Learned potentials made this structure. NEP89 quenched the two films, and PET-MAD relaxed them, and then, with every mass set to 25 u, melted the middle of the stack at 5000 K, held it at 3200 K for 4.5 ps, cooled it to 1400 K in 9 ps and then to 100 K, and relaxed it. r²SCAN at 500 eV (PAW, Γ point, dipole correction) then relaxed it for up to 12 steps, towards 0.12 eV/Å. Atoms tagged 0 stayed where the potentials put them, and those tagged 2 moved as one body. The undoped stacks' and crystalline oxides' values were calculated beforehand in the DFT code, with the same PAW files. A threshold shift is the vacuum step of a blank, which is the same stack with a layer of HfO₂, less this stack's.", "check_against_measurements": "This method missed its check: for six elements, differences between mean shifts were 0.32 V off, where 0.25 was allowed and predicting no change gives 0.44. That supports a large change's direction, and not its size. The other quantities are unchecked. No measured shift was compared for Ga. No measured shift was compared for Lu.", "limits": "There is no silicon channel, gate metal or fixed charge, and the layer was put at the interface by hand. The potentials have no explicit long-range electrostatics. PET-MAD's energies favour large dipoles more than r²SCAN's do, so it probably exaggerates differences between layers. The slab's free faces can set its gap. The melt's height is fixed by an assumed volume for each oxide, which the added thickness mostly repeats.", "note": "This is one small glass. Its step scatters from glass to glass by 0.6 to 1.2 V, depending on the layer, so only the mean of many is a prediction. A state's shares are as the DFT code divides it among the atoms, and another division would give other shares.", "zero_of_the_shifts": "The blank only adds HfO₂ to HfO₂, which should shift nothing, yet its vacuum step lies 0.26 ± 0.05 V from that of the stack with no layer, for an unknown cause. So the zero of these shifts is unsure by about that much, and those from the blank were mostly more negative than the measured ones. This layer's mean shift is negative from the blank and positive from the stack with no layer, so the calculation doesn't show which way it moves a threshold.", "threshold_shift_of_all_cells_V": {"mean": -0.138, "standard_error": 0.07, "cells": 128, "mean_from_the_stack_with_no_layer": 0.127}, "r2SCAN": {"vacuum_step_hafnia_less_silica_eV": -0.96, "slab_gap_eV": 3.669, "highest_filled_state_shares": {"O": 0.94, "Si": 0.0, "Hf": 0.05, "Lu": 0.01, "Ga": 0.0}, "lowest_empty_state_shares": {"O": 0.48, "Si": 0.04, "Hf": 0.01, "Lu": 0.04, "Ga": 0.43}, "threshold_shift_V": -0.056, "largest_force_left_eV_per_angstrom": 1.706, "dopants": {"Ga": {"effective_coordination_number": 3.87, "oxygen_bond_angstrom": 1.861, "share_of_its_oxygens_on_Si": 0.5, "share_of_its_oxygens_on_Hf": 0.38}, "Lu": {"effective_coordination_number": 5.35, "oxygen_bond_angstrom": 2.223, "share_of_its_oxygens_on_Si": 0.48, "share_of_its_oxygens_on_Hf": 0.6}}, "Si_O_Si_bridges": 41, "oxygens_on_one_Si": 15, "O_O_bonds": 0}, "structure_from_the_learned_potentials": {"cell_angstrom": [10.5, 10.5, 29.0], "elements": "O Si O O O Si Si Si Si O O Si O O O O Si O O O O O O Si O Si O O O O O Si O O O O Si O O Si O O Si O Si Si O O O Si Si Si Si O Si Si O Si O O O Si Si O O O O O O O O O O Hf O O O Hf Hf Hf O O O Hf O O O O Hf Hf Hf Hf O Hf Hf O O O O O Hf Hf O O O Hf Hf Hf O O O O O O O Hf O O O O O O O Hf O O Hf Hf Hf O O Hf O O O O Hf O O O O O O Hf O O Lu O Lu O Lu Ga O Lu Ga O Lu O O O O O O Lu", "tags": "10011101111111000001100011010111011110101011100001010001110100000111000122221112212121111111212211222121222122221112111221121212211122112211221211111111111111111111", "positions_angstrom": [[3.388, 0.145, 9.787], [4.524, 10.298, 5.854], [1.972, 4.996, 6.4], [0.995, 0.832, 10.579], [2.006, 5.382, 10.568], [5.684, 4.37, 11.949], [3.104, 3.962, 6.97], [6.693, 7.097, 12.934], [5.877, 9.225, 11.115], [0.64, 8.766, 10.292], [7.994, 6.163, 13.174], [10.424, 10.158, 10.767], [2.61, 2.738, 10.034], [7.745, 5.285, 15.721], [4.598, 0.019, 7.492], [3.506, 0.895, 5.191], [0.924, 6.164, 6.865], [7.426, 4.479, 6.247], [9.435, 8.549, 8.564], [10.034, 6.439, 10.554], [6.411, 0.228, 11.071], [1.912, 10.171, 6.795], [0.801, 6.593, 8.434], [9.848, 1.529, 6.198], [8.556, 0.071, 14.467], [8.775, 5.62, 14.488], [3.828, 8.836, 5.63], [8.258, 1.615, 12.329], [4.62, 3.964, 6.303], [5.582, 4.198, 13.607], [4.294, 4.465, 11.052], [10.45, 7.572, 9.422], [3.237, 8.404, 8.148], [5.795, 2.608, 11.852], [1.904, 6.041, 15.915], [2.579, 3.948, 14.322], [2.548, 1.253, 10.639], [7.57, 10.186, 7.447], [5.453, 6.293, 12.202], [2.565, 8.672, 6.674], [9.967, 10.042, 12.316], [9.697, 3.078, 6.605], [7.026, 1.704, 11.286], [4.586, 8.902, 12.057], [3.119, 5.309, 15.078], [2.15, 1.126, 6.074], [9.974, 0.565, 7.511], [9.91, 5.659, 6.481], [6.497, 2.114, 6.834], [3.083, 4.277, 10.012], [7.138, 0.727, 6.264], [9.311, 0.747, 13.245], [8.919, 4.444, 6.953], [8.658, 4.427, 8.571], [4.135, 9.626, 8.777], [7.344, 3.98, 9.486], [5.375, 8.914, 9.591], [0.542, 5.389, 11.309], [6.092, 4.233, 8.449], [3.036, 1.3, 12.178], [2.488, 2.455, 6.969], [8.942, 10.105, 8.329], [6.124, 3.7, 6.906], [1.508, 7.546, 6.191], [8.492, 1.073, 5.419], [6.97, 4.706, 10.902], [9.085, 0.059, 9.892], [7.041, 8.329, 11.885], [3.309, 4.565, 8.435], [6.03, 0.002, 5.318], [0.724, 1.404, 5.341], [7.489, 2.396, 9.876], [3.578, 2.827, 21.991], [5.328, 3.944, 22.273], [0.081, 5.354, 21.791], [5.321, 5.314, 23.742], [10.025, 4.734, 18.003], [7.179, 2.157, 19.671], [6.917, 5.344, 19.683], [7.081, 1.36, 23.382], [7.079, 0.104, 21.8], [7.038, 0.309, 18.615], [1.827, 0.064, 23.754], [0.192, 2.9, 18.72], [7.076, 8.078, 21.983], [3.344, 6.511, 14.008], [1.552, 1.423, 19.627], [4.476, 5.188, 15.983], [0.288, 5.852, 19.687], [3.352, 0.552, 19.787], [9.014, 6.473, 17.291], [0.074, 10.351, 19.578], [3.566, 5.354, 21.791], [0.648, 3.548, 13.471], [8.832, 3.942, 22.276], [8.825, 5.317, 23.743], [6.857, 2.786, 17.772], [5.028, 1.555, 19.383], [8.834, 0.065, 23.752], [5.329, 0.065, 23.756], [5.326, 9.195, 22.283], [3.725, 7.639, 19.782], [3.575, 0.103, 21.799], [0.288, 7.23, 17.9], [0.081, 2.827, 21.993], [3.572, 6.606, 23.376], [1.829, 3.945, 22.279], [5.477, 0.927, 17.438], [0.08, 0.105, 21.795], [0.074, 8.079, 21.986], [5.332, 2.507, 23.802], [1.821, 7.758, 23.806], [5.166, 0.353, 13.776], [5.625, 6.931, 19.796], [0.526, 9.976, 17.731], [3.58, 1.358, 23.382], [6.331, 5.447, 17.739], [8.979, 9.241, 20.174], [7.508, 7.831, 17.382], [1.831, 2.507, 23.81], [5.326, 7.755, 23.804], [5.269, 2.28, 15.861], [6.226, 7.689, 14.395], [7.073, 6.608, 23.372], [3.458, 0.373, 17.709], [7.071, 5.353, 21.787], [1.808, 0.52, 16.556], [8.826, 9.195, 22.279], [0.08, 1.356, 23.383], [5.683, 9.631, 16.496], [2.014, 6.693, 19.896], [6.187, 4.058, 16.301], [7.082, 2.828, 21.989], [8.822, 7.757, 23.803], [9.656, 6.799, 15.213], [8.67, 6.491, 19.385], [1.824, 9.195, 22.279], [3.574, 8.078, 21.992], [4.916, 9.354, 20.072], [2.06, 9.358, 20.128], [1.825, 5.315, 23.753], [8.83, 2.508, 23.809], [8.475, 3.831, 20.117], [0.074, 6.609, 23.376], [9.344, 1.505, 19.34], [5.778, 3.803, 20.175], [7.106, 8.805, 19.318], [0.962, 2.244, 17.036], [1.141, 7.385, 14.216], [1.244, 4.09, 19.957], [3.186, 10.08, 13.438], [3.749, 7.256, 12.391], [9.559, 4.241, 14.316], [4.373, 2.329, 13.834], [1.876, 7.644, 17.043], [2.212, 8.304, 12.627], [5.545, 7.326, 16.611], [2.711, 1.042, 14.869], [3.613, 7.662, 17.75], [0.175, 3.82, 11.55], [0.738, 5.781, 12.881], [1.883, 8.913, 15.627], [0.058, 1.697, 13.655], [6.659, 9.795, 14.645]]}, "structure_after_r2SCAN": {"cell_angstrom": [10.5, 10.5, 29.0], "elements": "O Si O O O Si Si Si Si O O Si O O O O Si O O O O O O Si O Si O O O O O Si O O O O Si O O Si O O Si O Si Si O O O Si Si Si Si O Si Si O Si O O O Si Si O O O O O O O O O O Hf O O O Hf Hf Hf O O O Hf O O O O Hf Hf Hf Hf O Hf Hf O O O O O Hf Hf O O O Hf Hf Hf O O O O O O O Hf O O O O O O O Hf O O Hf Hf Hf O O Hf O O O O Hf O O O O O O Hf O O Lu O Lu O Lu Ga O Lu Ga O Lu O O O O O O Lu", "tags": "10011101111111000001100011010111011110101011100001010001110100000111000122221112212121111111212211222121222122221112111221121212211122112211221211111111111111111111", "positions_angstrom": [[3.31, 0.148, 9.698], [4.524, 10.298, 5.854], [1.972, 4.996, 6.4], [0.994, 0.78, 10.64], [1.948, 5.341, 10.542], [5.678, 4.733, 11.865], [3.104, 3.962, 6.97], [6.654, 7.432, 12.656], [5.886, 9.563, 11.091], [0.459, 8.644, 10.442], [7.878, 6.364, 12.736], [10.396, 10.136, 10.796], [2.558, 2.73, 10.021], [7.447, 5.707, 15.227], [4.598, 0.019, 7.492], [3.506, 0.895, 5.191], [0.924, 6.164, 6.865], [7.426, 4.479, 6.247], [9.435, 8.549, 8.564], [9.951, 6.268, 10.451], [6.303, 0.593, 11.014], [1.912, 10.171, 6.795], [0.801, 6.593, 8.434], [9.848, 1.529, 6.198], [8.474, 0.065, 14.466], [8.608, 5.987, 14.138], [3.828, 8.836, 5.63], [8.346, 1.664, 12.332], [4.62, 3.964, 6.303], [5.464, 4.722, 13.546], [4.267, 4.451, 11.051], [10.37, 7.496, 9.43], [3.237, 8.404, 8.148], [6.015, 2.981, 12.048], [1.351, 6.737, 15.43], [2.459, 4.556, 14.174], [2.545, 1.233, 10.623], [7.57, 10.186, 7.447], [5.342, 6.64, 11.948], [2.565, 8.672, 6.674], [9.986, 10.069, 12.398], [9.697, 3.078, 6.605], [7.079, 1.951, 11.381], [4.71, 9.321, 12.177], [2.714, 6.0, 14.907], [2.15, 1.126, 6.074], [9.974, 0.565, 7.511], [9.91, 5.659, 6.481], [6.497, 2.114, 6.834], [3.037, 4.266, 10.007], [7.138, 0.727, 6.264], [9.273, 0.786, 13.321], [8.919, 4.444, 6.953], [8.658, 4.427, 8.571], [4.135, 9.626, 8.777], [7.34, 4.116, 9.482], [5.381, 9.052, 9.631], [0.539, 5.393, 11.37], [6.092, 4.233, 8.449], [3.207, 1.294, 12.083], [2.488, 2.455, 6.969], [8.942, 10.105, 8.329], [6.124, 3.7, 6.906], [1.508, 7.546, 6.191], [8.492, 1.073, 5.419], [6.908, 4.999, 10.777], [9.081, 0.06, 9.903], [7.102, 8.622, 11.628], [3.309, 4.565, 8.435], [6.03, 0.002, 5.318], [0.724, 1.404, 5.341], [7.586, 2.595, 9.991], [2.786, 3.731, 21.425], [4.536, 4.848, 21.707], [-0.71, 6.258, 21.225], [4.53, 6.219, 23.176], [9.297, 5.505, 17.462], [6.438, 2.968, 18.975], [6.248, 6.11, 19.136], [6.289, 2.265, 22.816], [6.287, 1.008, 21.234], [6.304, 1.109, 17.829], [1.035, 0.969, 23.188], [-0.403, 3.739, 17.997], [6.284, 8.982, 21.417], [3.423, 7.218, 14.056], [0.841, 2.308, 18.977], [3.897, 5.782, 16.039], [-0.508, 6.672, 19.136], [2.617, 1.418, 19.205], [8.182, 7.181, 16.732], [-0.687, 11.244, 19.009], [2.775, 6.259, 21.225], [0.579, 3.717, 13.895], [8.04, 4.847, 21.71], [8.033, 6.221, 23.177], [6.438, 3.787, 17.302], [4.315, 2.344, 18.658], [8.042, 0.969, 23.186], [4.537, 0.97, 23.19], [4.534, 10.1, 21.717], [2.859, 8.478, 19.288], [2.783, 1.007, 21.233], [-0.503, 7.983, 17.377], [-0.711, 3.732, 21.427], [2.78, 7.51, 22.81], [1.037, 4.849, 21.713], [4.585, 1.436, 16.771], [-0.712, 1.009, 21.229], [-0.717, 8.983, 21.42], [4.54, 3.412, 23.236], [1.029, 8.662, 23.24], [5.142, 0.846, 14.154], [4.805, 7.727, 18.855], [-0.245, 10.828, 17.165], [2.788, 2.262, 22.816], [6.234, 6.339, 17.095], [8.182, 10.195, 19.592], [6.95, 8.766, 16.796], [1.039, 3.411, 23.243], [4.534, 8.659, 23.238], [4.687, 3.055, 15.589], [6.232, 8.008, 14.108], [6.282, 7.512, 22.806], [2.59, 1.027, 17.198], [6.279, 6.258, 21.221], [1.001, 1.196, 15.883], [8.035, 10.1, 21.713], [-0.711, 2.26, 22.817], [4.744, 9.97, 16.284], [1.151, 7.598, 19.525], [5.701, 4.783, 15.726], [6.291, 3.733, 21.422], [8.03, 8.662, 23.237], [9.235, 7.36, 14.775], [7.956, 7.343, 18.901], [1.032, 10.1, 21.713], [2.782, 8.982, 21.426], [4.16, 10.165, 19.55], [1.299, 10.246, 19.57], [1.033, 6.22, 23.187], [8.038, 3.412, 23.243], [7.704, 4.691, 19.618], [-0.718, 7.514, 22.81], [8.683, 2.422, 18.64], [4.972, 4.677, 19.586], [6.337, 9.67, 18.727], [0.374, 3.131, 16.16], [0.61, 8.107, 13.569], [0.495, 4.926, 19.372], [3.234, 10.34, 13.71], [3.756, 7.727, 12.356], [9.481, 4.631, 14.238], [4.256, 2.734, 13.492], [1.039, 8.316, 16.504], [2.256, 8.8, 12.393], [4.682, 7.862, 16.582], [2.519, 1.712, 14.571], [2.668, 8.368, 17.325], [0.312, 3.859, 11.906], [0.697, 6.208, 12.759], [1.301, 9.608, 15.086], [-0.046, 1.715, 13.942], [6.57, 9.946, 14.916]]}, "run_times": ["melt and quench of 2 cells with the learned potential PET-MAD, 64 runs (164 atoms): 2,304 to 6,166 s each on 4 vCPUs (AMD EPYC, Intel Xeon).", "r²SCAN relaxation, 128 runs (164 atoms): 111 to 1,505 s each on 16 vCPUs (AMD EPYC, Intel Xeon).", "HSE06 single point, 4 runs (164 atoms): 470 to 1,416 s each on 16 vCPUs (AMD EPYC, Intel Xeon)."]}